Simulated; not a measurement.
{"material": "HfO2 with Sr on 6.25% of the cation sites and Ta on 12.5% of the cation sites, stress-free", "series": ["Fluorite oxides with 2 Sr on cation sites and 4 Ta on cation sites, in a cell of 32 formula units, stress-free: the host changes", "HfO2 with 2 X on cation sites and 4 Ta on cation sites, in a cell of 32 formula units, stress-free: the element X changes", "HfO2 with n Sr on cation sites and 2n Ta on cation sites, in a cell of 32 formula units, stress-free: the number n changes"], "method": "Plane-wave PAW DFT in our DFT code, with static nuclei, in a neutral periodic cell of 32 formula units, Hf26Ta4Sr2O64. Structures were searched with the learned potential PET-MAD, which also proposed the steps, and relaxed on r²SCAN+rVV10's forces at the k-point (¼, ¼, ¼). Values in r²SCAN, PBEsol and LDA are each relaxed again in that functional, on its own lattice, and HSE06's are single points on the r²SCAN+rVV10 structures. Energies, gaps and charges are taken on four k-points that include Γ, after a search for lower electronic states, which also tries spin in the main method, and in the others if the gap is narrow. A gap is between the last filled and the first empty level there, a defect's included. The smooth cutoff is centred at 570 eV, or 510 eV in HSE06. The cell's edges are free and its angles held. The polar phase's long axis is a, its polar and spacer layers alternate along b, and its polar axis is c. Space groups are those of the pure oxides. The starting state was tested for a plateau by relaxing its atoms further, towards 0.001 eV/Å, and then its cell if they moved, and any fall of over 0.5 meV per formula unit was kept. The reversed states and any minimum on a route weren't tested so. The cations are in one fixed quasi-random arrangement. Coordinations are Hoppe's effective ones, with their weighted bond lengths. The dopants' and vacancies' sites aren't searched again in the reversed state, so it can differ in energy. Uniform reversal is a climbing elastic band on which the rows of anions along c are held in step, as is the ions' net shift along a and b. The atoms are otherwise free. A barrier is its top over the starting state. That top wasn't tested for a second unstable direction, so a lower way may lie beside it. The polarisation is half the charge that a reversal moves along c, by Berry phases. Those phases, and the images' and the reversed state's energies, are at (¼, ¼, ¼). The steepest slope is the field along c at which the band's own path would run downhill throughout. Nothing is relaxed in a field, so it only estimates the intrinsic coercive field. Real films switch by nuclei and moving walls, at lower fields. The free path holds no atoms, and its barrier depends on the cell's size. It was searched with PET-MAD, on which its way between the saddles rests. The other methods have only the saddle that is highest in the main one.", "known_errors": ["The checks against measurements give mean differences, for r²SCAN+rVV10 unless another method is named. Our marks were set beforehand. A value's is in brackets, and changes between compositions or stresses have to be within 50% of their size, with 80% going the right way.", "The polarisation by the tetragonal route, against spontaneous ones inferred from Y-doped HfO2 films: 12% off on 3 values (mark 20%). This met our marks.", "That polarisation, against √3 times the remanent one of (111) HfO2 films with Ce, Y or Zr: 2.1 times as large on 5 values (mark 20%); the changes are 46% off; 2 of 2 go the right way. This missed our marks. A remanent value counts only the part of a film that is polar and switches.", "The steepest slope of a uniform reversal's energy against its polarisation, on the route where it's least, against the coercive fields along c of (111) HfO2 films with Ce, Y or Zr: 7.7 times as large on 5 values (mark 50%). This missed our marks. Films switch by nuclei and moving walls.", "Barriers have no measured values. Other dopants weren't checked, nor the effects of vacancies or strain.", "VASP's r²SCAN+rVV10 differs by 4% on 22 barriers (of 74 meV per formula unit on average).", "In undoped crystals, on 24 barriers (of 106 meV per formula unit on average), the differences from the RPA are 5% for r²SCAN+rVV10, 7% for r²SCAN, 5% for PBEsol, 9% for LDA and 12% for HSE06.", "The free path is searched twice, the second time harder, and the lower sound one is kept. ", "Our DFT code warns that the Berry phases' mesh is coarse, but 2×2×4 k-points changed 15 polarisations by 0.3% at most.", "Another quasi-random arrangement of the dopants changed 48 uniform barriers by 11% on average, and 37 meV per formula unit at most."], "doubts": ["Some of these results are doubtful; see the notes after them."], "starting_state": {"r²SCAN+rVV10": {"a_b_c_A": [5.247, 5.032, 5.088], "volume_per_cation_site_A3": 33.58, "by_element": {"Ta": {"coordination": 6.4, "bond_A": 2.04, "bader_charge_e": 3.03}, "Hf": {"coordination": 6.6, "bond_A": 2.129, "bader_charge_e": 2.73}, "Sr": {"coordination": 6.9, "bond_A": 2.386, "bader_charge_e": 1.59}, "O": {"coordination": 3.2, "bond_A": 2.12, "bader_charge_e": -1.35}}, "mean_anion_shifts_from_fluorite_A": {"tetragonal_along_a": 0.347, "polar_along_c": 0.261, "antipolar_along_c": 0.258}}, "gap_eV": {"r²SCAN+rVV10": 4.07, "HSE06": 5.2}}, "uniform_reversal": {"by the tetragonal structure": {"motion": "The threefold oxygens go back through their fluorite sites, and the same layers end polar.", "barrier_meV_per_formula_unit": {"r²SCAN+rVV10": 60.6, "r²SCAN": 57.7, "PBEsol": 56.6, "LDA": 55.9, "HSE06": 58.2}, "polarisation_uC_per_cm2": {"r²SCAN+rVV10": 50.9, "r²SCAN": 48.2, "PBEsol": 51.2, "LDA": 54.0}, "steepest_slope_as_a_field_there_and_back_MV_per_cm": {"r²SCAN+rVV10": [11.9, 16.0], "r²SCAN": [11.4, 14.6], "PBEsol": [12.3, 15.6], "LDA": [11.6, 16.0]}, "reversed_state's_energy_meV_per_formula_unit": {"r²SCAN+rVV10": -17.1, "r²SCAN": -16.3, "PBEsol": -15.1, "LDA": -14.8}, "r²SCAN+rVV10": {"band": "It began as a straight one by the undistorted tetragonal structure, since a band by way of the relaxed tetragonal minimum was higher.", "anions'_mean_travel_against_the_cations_A": 0.548, "effective_charge_of_an_anion_over_that_travel_e": -1.95, "images": {"charge_switched_uC_per_cm2": [0.0, 6.4, 13.0, 20.4, 29.0, 39.1, 50.9, 61.2, 71.7, 80.6, 87.9, 94.7, 101.8], "energy_meV_per_formula_unit": [0.0, 6.3, 21.4, 38.4, 49.3, 51.7, 56.2, 60.6, 53.1, 33.3, 9.5, -9.5, -17.1], "largest_force_left_eV_per_A": 0.05}}, "top": {"r²SCAN+rVV10": {"a_b_c_A": [5.231, 5.068, 5.073], "volume_per_cation_site_A3": 33.62, "by_element": {"Ta": {"coordination": 5.7, "bond_A": 2.013, "bader_charge_e": 3.03}, "Hf": {"coordination": 6.2, "bond_A": 2.121, "bader_charge_e": 2.73}, "Sr": {"coordination": 7.7, "bond_A": 2.421, "bader_charge_e": 1.59}, "O": {"coordination": 3.0, "bond_A": 2.111, "bader_charge_e": -1.35}}, "mean_anion_shifts_from_fluorite_A": {"tetragonal_along_a": 0.294, "polar_along_c": -0.059, "antipolar_along_c": -0.059}}, "gap_eV": {"r²SCAN+rVV10": 4.1, "HSE06": 5.24}}}, "with the layers changing roles": {"motion": "The spacer layers turn polar as the polar ones turn into spacers. Halfway is the Pbcn structure, or the tetragonal one where the antipolar shift vanishes.", "barrier_meV_per_formula_unit": {"r²SCAN+rVV10": 52.1, "PBEsol": 51.6, "HSE06": 17.0}, "HSE06_along_the_band": {"about": "The r²SCAN+rVV10 top is image 4, where the start is 0. HSE06 was run on each inner image whose r²SCAN+rVV10 energy over the start is positive and exceeds 80% of HSE06's at that top, and its highest counts as its top. Its own path wasn't relaxed.", "energy_by_image_meV_per_formula_unit": {"1": 3.8, "2": 13.7, "3": 17.0, "4": 11.9, "5": -10.3, "6": -26.8, "7": -12.9, "8": 8.3, "9": 15.2, "10": 15.5, "11": 8.3, "the band's end": 6.1}}, "polarisation_uC_per_cm2": {"r²SCAN+rVV10": 50.6, "r²SCAN": 48.1, "PBEsol": 50.9, "LDA": 53.5}, "steepest_slope_as_a_field_there_and_back_MV_per_cm": {"r²SCAN+rVV10": [9.6, 9.0], "r²SCAN": [10.1, 14.5], "PBEsol": [9.4, 9.5]}, "reversed_state's_energy_meV_per_formula_unit": {"r²SCAN+rVV10": 4.2, "r²SCAN": 4.7, "PBEsol": 4.2, "LDA": 4.4}, "no_field": "In LDA the band takes another way, or is too irregular for one.", "antipolar_shift_near_halfway_A": {"r²SCAN+rVV10": 0.35, "r²SCAN": 0.39, "PBEsol": 0.39, "LDA": 0.13}, "r²SCAN+rVV10": {"anions'_mean_travel_against_the_cations_A": 0.539, "effective_charge_of_an_anion_over_that_travel_e": -1.97, "images": {"charge_switched_uC_per_cm2": [0.0, 9.8, 20.9, 30.5, 37.8, 47.3, 51.9, 57.4, 67.0, 73.7, 82.5, 92.1, 101.2], "energy_meV_per_formula_unit": [0.0, 12.1, 33.5, 48.1, 52.2, 43.3, 36.4, 39.9, 46.1, 43.1, 32.1, 14.3, 4.2], "largest_force_left_eV_per_A": 0.04}}, "top": {"r²SCAN+rVV10": {"a_b_c_A": [5.525, 4.996, 5.149], "volume_per_cation_site_A3": 35.53, "by_element": {"Ta": {"coordination": 5.8, "bond_A": 1.999, "bader_charge_e": 3.05}, "Hf": {"coordination": 5.8, "bond_A": 2.087, "bader_charge_e": 2.73}, "Sr": {"coordination": 6.4, "bond_A": 2.398, "bader_charge_e": 1.6}, "O": {"coordination": 2.8, "bond_A": 2.078, "bader_charge_e": -1.35}}, "mean_anion_shifts_from_fluorite_A": {"tetragonal_along_a": 0.475, "polar_along_c": 0.069, "antipolar_along_c": 0.306}}, "gap_eV": {"r²SCAN+rVV10": 4.3, "HSE06": 5.43}}}, "across the cation planes": {"motion": "The threefold oxygens go on through a plane of cations, by the Pbcm structure. That moves charge the opposite way to the other two routes.", "barrier_meV_per_formula_unit": {"r²SCAN+rVV10": 149.8, "r²SCAN": 161.0, "PBEsol": 148.2, "LDA": 146.3, "HSE06": 176.7}, "polarisation_uC_per_cm2": {"r²SCAN+rVV10": 72.7, "r²SCAN": 74.2, "PBEsol": 72.3, "LDA": 71.9}, "steepest_slope_as_a_field_there_and_back_MV_per_cm": {"r²SCAN+rVV10": [19.2, 15.5], "r²SCAN": [20.3, 16.3], "PBEsol": [19.6, 16.1], "LDA": [20.1, 16.8]}, "reversed_state's_energy_meV_per_formula_unit": {"r²SCAN+rVV10": -0.3, "r²SCAN": -0.1, "PBEsol": -0.6, "LDA": -1.3}, "r²SCAN+rVV10": {"anions'_mean_travel_against_the_cations_A": 0.753, "effective_charge_of_an_anion_over_that_travel_e": -2.02, "images": {"charge_switched_uC_per_cm2": [0.0, 6.7, 15.7, 26.8, 39.2, 54.2, 70.7, 87.7, 104.3, 118.4, 130.4, 139.3, 145.3], "energy_meV_per_formula_unit": [0.0, 9.4, 30.4, 73.4, 115.0, 143.2, 149.9, 138.3, 108.7, 68.3, 31.0, 11.1, -0.3], "largest_force_left_eV_per_A": 0.04}}, "top": {"r²SCAN+rVV10": {"a_b_c_A": [5.284, 4.95, 5.038], "volume_per_cation_site_A3": 32.94, "by_element": {"Ta": {"coordination": 6.2, "bond_A": 2.041, "bader_charge_e": 3.02}, "Hf": {"coordination": 6.2, "bond_A": 2.114, "bader_charge_e": 2.71}, "Sr": {"coordination": 6.8, "bond_A": 2.431, "bader_charge_e": 1.58}, "O": {"coordination": 3.0, "bond_A": 2.099, "bader_charge_e": -1.34}}, "mean_anion_shifts_from_fluorite_A": {"tetragonal_along_a": 0.368, "polar_along_c": 0.614, "antipolar_along_c": 0.617}}, "gap_eV": {"r²SCAN+rVV10": 3.78, "HSE06": 4.89}}}}, "easiest_uniform_route": {"r²SCAN+rVV10": "with the layers changing roles", "PBEsol": "with the layers changing roles", "HSE06": "with the layers changing roles"}, "lowest_free_path_found": {"search": "PET-MAD relaxed 14 paths, towards 3 reversed states. The one that was kept, by its r²SCAN+rVV10 top, began as the route with the layers changing roles, taken as a moving front. It has 2 high summits in PET-MAD, of which r²SCAN+rVV10 refined 1.", "barrier_meV_per_formula_unit": {"r²SCAN+rVV10": 35.1, "r²SCAN": 16.8, "PBEsol": 35.0}, "PET-MAD": {"deepest_well_on_the_way_under_both_polar_states_meV_per_formula_unit": 8}, "r²SCAN+rVV10": {"barrier_eV_per_cell": 1.12, "barrier_over_the_lowest_uniform_one": 0.67, "rows_of_oxygen_at_the_top": {"under a fifth of the way": 0, "on their way": 13, "over four fifths of the way": 3}}, "top": {"r²SCAN+rVV10": {"a_b_c_A": [5.469, 5.003, 5.143], "volume_per_cation_site_A3": 35.18, "by_element": {"Ta": {"coordination": 5.9, "bond_A": 2.005, "bader_charge_e": 3.04}, "Hf": {"coordination": 5.9, "bond_A": 2.093, "bader_charge_e": 2.73}, "Sr": {"coordination": 7.0, "bond_A": 2.437, "bader_charge_e": 1.6}, "O": {"coordination": 2.9, "bond_A": 2.084, "bader_charge_e": -1.35}}, "mean_anion_shifts_from_fluorite_A": {"tetragonal_along_a": 0.45, "polar_along_c": -0.101, "antipolar_along_c": 0.3}}, "gap_eV": {"r²SCAN+rVV10": 4.08, "HSE06": 5.21}}}, "changes": {"from": "HfO2, stress-free", "the barrier to uniform reversal by the tetragonal structure, in meV per formula unit": {"r²SCAN+rVV10": -25.0, "PBEsol": -23.2, "LDA": -23.0, "HSE06": -22.0, "methods_agree_on_the_sign": "yes"}, "the barrier to uniform reversal with the layers changing roles, in meV per formula unit": {"HSE06": -35.0, "methods_agree_on_the_sign": "yes among these, but there is no value in LDA"}, "the barrier to uniform reversal across the cation planes, in meV per formula unit": {"r²SCAN+rVV10": -17.9, "r²SCAN": -21.0, "PBEsol": -22.3, "LDA": -19.9, "HSE06": -23.4, "methods_agree_on_the_sign": "yes"}, "the barrier on the lowest free path found, in meV per formula unit": {"r²SCAN+rVV10": -25.8, "r²SCAN": -48.6, "PBEsol": -25.0, "methods_agree_on_the_sign": "yes among these, but there is no value in LDA", "note": "The two paths lead to different reversed states, by different routes, which the methods can rank differently."}, "the polarisation that reverses by the tetragonal structure, in μC/cm²": {"r²SCAN+rVV10": -3.0, "r²SCAN": -4.0, "PBEsol": -3.2, "LDA": -2.9, "methods_agree_on_the_sign": "yes"}, "the polarisation that reverses across the cation planes, in μC/cm²": {"r²SCAN+rVV10": 4.5, "r²SCAN": 4.9, "PBEsol": 4.6, "LDA": 4.5, "methods_agree_on_the_sign": "yes"}}, "r²SCAN+rVV10_structure_at_the_top_with_the_layers_changing_roles": {"cell_A": [[11.049, 0.0, 0.0], [0.0, 9.992, 0.0], [0.0, 0.0, 10.297]], "fractional_positions": {"Ta": "0.0263 0.0103 0.0211; 0.5223 0.5154 0.5070; 0.4672 0.7510 0.7738; 0.7288 0.5097 0.2579", "Hf": "0.0239 0.9988 0.5078; 0.9847 0.2553 0.2748; 0.9616 0.2487 0.7577; 0.0228 0.5014 0.0126; 0.0303 0.5020 0.5110; 0.9859 0.7395 0.2542; 0.9665 0.7508 0.7667; 0.2339 0.0103 0.2592; 0.2172 0.9995 0.7620; 0.2829 0.2470 0.0058; 0.2669 0.2435 0.5141; 0.2196 0.4945 0.7656; 0.2669 0.7496 0.0195; 0.2787 0.7491 0.5096; 0.5236 0.0063 0.0152; 0.5320 0.9995 0.5137; 0.4732 0.2442 0.7463; 0.5056 0.4863 0.0186; 0.4817 0.7484 0.2612; 0.7297 0.0008 0.2651; 0.7212 0.0045 0.7678; 0.7735 0.2587 0.0165; 0.7669 0.2388 0.5011; 0.7192 0.4994 0.7627; 0.7726 0.7532 0.0203; 0.7837 0.7441 0.5115", "Sr": "0.2431 0.5008 0.2595; 0.4908 0.2463 0.2651", "O": "0.1602 0.1265 0.1082; 0.0905 0.1166 0.3615; 0.1548 0.1216 0.6183; 0.0695 0.1153 0.8662; 0.0690 0.3862 0.1639; 0.1543 0.3693 0.4283; 0.0651 0.3941 0.6819; 0.1698 0.3907 0.9295; 0.1337 0.6503 0.1091; 0.0908 0.6355 0.3760; 0.1808 0.6077 0.6062; 0.0771 0.6196 0.8557; 0.0727 0.9043 0.1735; 0.1819 0.8951 0.4256; 0.0714 0.8863 0.6736; 0.1735 0.9007 0.9334; 0.3918 0.1006 0.1077; 0.3328 0.1281 0.3704; 0.4111 0.1177 0.6075; 0.3283 0.1295 0.8515; 0.3663 0.3749 0.1226; 0.4211 0.3767 0.4531; 0.3133 0.3479 0.6782; 0.4218 0.3606 0.8970; 0.4132 0.6381 0.1070; 0.3752 0.6275 0.3882; 0.4311 0.6349 0.6225; 0.3249 0.6384 0.8575; 0.3204 0.8462 0.1862; 0.4302 0.8659 0.4219; 0.3213 0.8517 0.6808; 0.4234 0.8595 0.9237; 0.6652 0.1239 0.1090; 0.6218 0.1215 0.3868; 0.6578 0.1249 0.6235; 0.5741 0.1160 0.8569; 0.5983 0.4154 0.1707; 0.6740 0.4021 0.4196; 0.5663 0.4031 0.6673; 0.6660 0.3945 0.9281; 0.6602 0.6449 0.1336; 0.5995 0.6228 0.3669; 0.6718 0.6153 0.6072; 0.5682 0.6238 0.8613; 0.5759 0.9009 0.1782; 0.6797 0.8813 0.4214; 0.5670 0.8797 0.6803; 0.6733 0.8902 0.9255; 0.9202 0.1336 0.1095; 0.8506 0.1213 0.3612; 0.9063 0.1235 0.6114; 0.8234 0.1357 0.8662; 0.8242 0.3629 0.1847; 0.9176 0.3589 0.4284; 0.8119 0.3538 0.6705; 0.9132 0.3678 0.9178; 0.8979 0.6154 0.1185; 0.8423 0.6200 0.3617; 0.9208 0.6310 0.6156; 0.8224 0.6393 0.8632; 0.8324 0.8601 0.1762; 0.9309 0.8519 0.4194; 0.8197 0.8605 0.6745; 0.9290 0.8716 0.9346"}}, "notes_on_the_results": {"doubts": ["In LDA the band with the layers changing roles settled on another way than in r²SCAN+rVV10, so its top (60.3 meV per formula unit) isn't counted as this route's barrier.", "In LDA no saddle was found near the free path's top, so it has no value there.", "The structure found as the free path's top lies no higher than an end of its path in HSE06 (3.4 meV per formula unit), so it's no top there, and isn't given as a barrier.", "The free path's top lies at 0.50 eV a cell in PET-MAD and 1.13 in r²SCAN+rVV10, where an atom has moved 0.19 Å from the path. So the search is a poor guide here, and it wasn't tested that this saddle still joins the two states."]}, "run_times": ["tighter r²SCAN+rVV10 relaxations of the phases in our DFT code, 15 runs (96 atoms): 65 to 164 s each on 8 vCPUs (AMD EPYC 9755, Intel Xeon 6975P-C).", "one route's r²SCAN+rVV10 relaxations and elastic bands in our DFT code, with starts and steps from PET-MAD, 4 runs (96 atoms): 769 to 2,124 s each on 8 vCPUs (AMD EPYC 9755).", "a search for paths with PET-MAD, and its r²SCAN+rVV10 saddles in our DFT code, 2 runs (96 atoms): 1,739 to 2,437 s each on 16 vCPUs (Intel Xeon 6975P-C, Intel Xeon Platinum 8124M).", "r²SCAN+rVV10 single points in our DFT code, with a search for lower electronic states and Bader charges (96 atoms): 2,071 s on 8 vCPUs (AMD EPYC 9755).", "the phases, bands and saddle relaxed again in r²SCAN, in our DFT code, with steps from PET-MAD (96 atoms): 2,419 s on 8 vCPUs (AMD EPYC 9755).", "tighter r²SCAN relaxations of the phases in our DFT code (96 atoms): 355 s on 8 vCPUs (AMD EPYC 9755).", "r²SCAN single points in our DFT code, with a search for lower electronic states (96 atoms): 1,105 s on 8 vCPUs (AMD EPYC 9755).", "the phases, bands and saddle relaxed again in PBEsol, in our DFT code, with steps from PET-MAD (96 atoms): 1,926 s on 8 vCPUs (AMD EPYC 9755).", "tighter PBEsol relaxations of the phases in our DFT code (96 atoms): 352 s on 8 vCPUs (AMD EPYC 9755).", "PBEsol single points in our DFT code, with a search for lower electronic states (96 atoms): 252 s on 8 vCPUs (AMD EPYC 9755).", "the phases, bands and saddle relaxed again in LDA, in our DFT code, with steps from PET-MAD (96 atoms): 4,965 s on 8 vCPUs (AMD EPYC 9755).", "tighter LDA relaxations of the phases in our DFT code (96 atoms): 119 s on 8 vCPUs (AMD EPYC 9755).", "LDA single points in our DFT code, with a search for lower electronic states (96 atoms): 170 s on 8 vCPUs (AMD EPYC 9755).", "HSE06 single points in our DFT code, with a search for lower electronic states, 3 runs (96 atoms): 15 to 107 s each on one H100.", "r²SCAN+rVV10 single points in our DFT code, with a search for lower electronic states and Berry phases (96 atoms): 2,703 s on 8 vCPUs (AMD EPYC 9755).", "r²SCAN single points in our DFT code, with a search for lower electronic states and Berry phases (96 atoms): 2,733 s on 8 vCPUs (AMD EPYC 9755).", "PBEsol single points in our DFT code, with a search for lower electronic states and Berry phases (96 atoms): 826 s on 8 vCPUs (AMD EPYC 9755).", "LDA single points in our DFT code, with a search for lower electronic states and Berry phases (96 atoms): 811 s on 8 vCPUs (AMD EPYC 9755).", "r²SCAN+rVV10 single points in our DFT code, with a search for lower electronic states, 2 runs (96 atoms): 387 to 419 s each on 8 vCPUs (AMD EPYC 9755)."]}